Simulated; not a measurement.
{"formula": "NbRh", "space_group": "P4/mmm", "property": "Bader charges", "method": {"name": "r²SCAN, with Bader's analysis of the density", "program": "our DFT code", "known_error": "In our tests on over 100 crystals, our DFT code's and VASP's mean charges of an element differed by 0.01 e in the median, and by about 0.3 e at most, in perchlorates, where our DFT code's match a calculation with all the electrons."}, "notes": ["A Bader charge is not an oxidation state: in a salt it's usually smaller, and in an alloy it also counts how the atoms share the space.", "Our own script averages the atoms' charges, and gives any maximum of the density on a bond between two like atoms of a non-metal or metalloid to those atoms.", "Electrons between the atoms, as in an electride, count as an atom's unless the density has a maximum there."], "structure": {"cell": {"a": 2.849, "c": 3.851}, "sites": [["Nb", "1a", 0, 0, 0], ["Rh", "1d", 0.5, 0.5, 0.5]], "relaxed_in": "r²SCAN", "starting_structure": "a measured one from the Crystallography Open Database"}, "values": {"mean_charges_e": {"Nb": 1.03, "Rh": -1.03}, "mean_basin_volumes_Å3": {"Nb": 13.6, "Rh": 17.7}}, "ground_state": {"method": "r²SCAN", "program": "our DFT code", "energy_above_hull_meV_per_atom": 0, "magnetic_order": "none"}, "run_times": {"this_property": ["Our DFT code, r²SCAN single point with Bader charges (2 atoms, 6,760 k-points): 12 s on 4 vCPUs (Intel Xeon)."]}}